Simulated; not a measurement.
{"formula": "CaPd3Au2", "space_group": "P6/mmm", "property": "relaxed structure and formation energy", "method": {"name": "r²SCAN", "program": "dft", "known_error": "On alloys and other crystals with few anions or none in our tests, it missed measured formation enthalpies by 0.05 eV per atom and volumes by 1.5% on average. Its competing phases and elements may have used one too. Put on one zero, their energies agreed within 0.13 meV per atom in nine of ten, but about one magnetic run in fifty ended in another state."}, "notes": ["A learned potential took the relaxation's first steps, and DFT finished it. No distortion of lower symmetry was looked for, except any that an order of spins or orbitals brings, so the crystal may be unstable against one.", "The values with spin–orbit coupling rest on a further run, with no atom moved. All the others leave it out.", "The hull is built from a list of measured and predicted phases of these elements, in the same method. Most of those were relaxed by a learned potential and then loosely by DFT, which in a few left the potential's cell as it was.", "In our tests the cohesive energies of 22 transition metals missed by 0.4 eV per atom on average, and a compound carries its elements' errors in proportion.", "The states at the Fermi level are averaged over about 0.1 eV.", "The formation energy is relative to fcc Ca, fcc Pd (ferromagnetic in r²SCAN, unlike the real metal; the moments lower that metal by about 10 meV per Pd atom) and fcc Au.", "Our list of phases has no other structure of this formula, so none was compared."], "values": {"formation_energy_eV_per_atom": -0.481, "energy_above_hull_meV_per_atom": 0, "cohesive_energy_eV_per_atom": 4.02, "band_gap_eV": 0.0, "states_at_fermi_level_per_eV_per_atom": 0.45, "unenhanced_sommerfeld_coefficient_mJ_per_K2_per_mol_of_atoms": 1.07, "density_g_per_cm3": 11.0, "volume_Å3_per_atom": 18.95, "magnetic_order": "none", "formation_energy_with_spin_orbit_eV_per_atom": -0.484, "band_gap_with_spin_orbit_eV": 0.0, "states_at_fermi_level_with_spin_orbit_per_eV_per_atom": 0.48, "dimensions_of_bonding": 3, "is_polar": false, "nearest_neighbours_Å": {"Pd–Pd": 2.7, "Pd–Au": 2.74, "Ca–Au": 3.11}, "neighbours": {"Ca": "6 Au at 3.11 Å and 12 Pd at 3.52 Å", "Pd": "4 Pd at 2.70 Å, 4 Au at 2.74 Å and 4 Ca at 3.52 Å [distorted icosahedron]", "Au": "6 Pd at 2.74 Å, 3 Ca at 3.11 Å and 3 Au at 3.11 Å"}, "lowest_mixture_of_other_formulas": [{"formula": "Ca2Pd5Au5", "space_group": "Pmmm", "share_of_atoms": 0.5, "formation_energy_eV_per_atom": -0.495, "structure_is_from": "Alexandria"}, {"formula": "CaPd5Au2", "space_group": "I4/mmm", "share_of_atoms": 0.333, "formation_energy_eV_per_atom": -0.365, "structure_is_by_analogy": true}, {"formula": "CaPd2Au", "space_group": "R-3m", "share_of_atoms": 0.167, "formation_energy_eV_per_atom": -0.644, "structure_is_by_analogy": true}], "energy_above_that_mixture_meV_per_atom": -5}, "structure": {"cell": {"a": 5.392, "c": 4.516}, "sites": [["Ca", "1a", 0, 0, 0], ["Pd", "3g", 0.5, 0, 0.5], ["Au", "2c", "1/3", "2/3", 0]], "relaxed_in": "r²SCAN", "before_relaxation": {"source": "a calculated one from the Alexandria database", "space_group": "P6/mmm", "cell": {"a": 5.456, "c": 4.547}, "sites": [["Ca", "1a", 0, 0, 0], ["Pd", "3g", 0.5, 0, 0.5], ["Au", "2c", "1/3", "2/3", 0]]}}, "notes_on_the_results": {"notes": ["The relaxed crystal is itself among the listed phases, one from Alexandria.", "No lower state came from starting with parallel spins."]}, "run_times": {"relaxation_and_ground_state": ["The learned potential PET-MAD, first guess at the structure, which DFT may not use (6 atoms): 10 s on 4 vCPUs (AMD EPYC).", "r²SCAN single point, 5 runs (6 atoms): from 8 s (392 k-points, light settings) to 12 s (392 k-points, spin-polarised, light settings) on 4 vCPUs (AMD EPYC), summing to 52 s.", "r²SCAN relaxation (6 atoms, 441 k-points, 5 steps): 12 s on 4 vCPUs (AMD EPYC).", "r²SCAN single point with band energies (6 atoms, 576 k-points, bands at 166 k-points): 14 s on 4 vCPUs (AMD EPYC).", "r²SCAN single point with density of states (6 atoms, 189 k-points, 1,512-point k-mesh for the density of states): 12 s on 4 vCPUs (AMD EPYC).", "r²SCAN+SOC single point with density of states (6 atoms, 189 k-points, 1,512-point k-mesh for the density of states): 16 s on 16 vCPUs (AMD EPYC).", "Together these used 11 vCPU-minutes."]}}